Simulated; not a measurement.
{"formula": "EuGdV2O8", "space_group": "I-4m2", "property": "refractive index and optical absorption", "method": {"name": "r²SCAN by independent particles, moved to HSE06's gap, without excitons, local fields, phonons or spin–orbit coupling", "program": "dft", "known_error": "We have no test on magnets, and in our tests on 54 other crystals with direct gaps over 1.2 eV, it missed the refractive index measured below the gap by 3% on average."}, "notes": ["Spin–orbit coupling, which is left out, splits a partly filled f shell, and may change the gap and this spectrum markedly.", "The onsets share the error of HSE06's gap. We have no test on trivalent europium, whose empty 4f level may set the gap, and in our tests on three chalcogenides of divalent europium, whose gaps start from 4f levels, HSE06 was 1 to 1.5 eV narrower than the measured gap.", "The remaining notes are on the crystal's structure and ground state.", "r²SCAN puts Eu's filled 4f levels too high, which narrows the gap of a compound of divalent Eu or closes it, and its volume can be 5% too small. It also binds trivalent Eu too weakly, by about 0.6 eV for each Eu atom beyond its usual error, in our test against measurement.", "Beside the open 4f shell of trivalent Ce, Eu or Yb, the gap in r²SCAN usually opens at the 4f levels, and was 4 to 8 times too narrow in our tests on five oxides.", "r²SCAN can choose the wrong magnetic order, or give one to a crystal that really has none."], "caution": "Some of these results are doubtful; see the notes after them.", "structure": {"cell": {"a": 7.226, "c": 6.356}, "sites": [["Eu", "2a", 0, 0, 0], ["Gd", "2c", 0, 0.5, 0.25], ["V", "2b", 0, 0, 0.5], ["V", "2d", 0, 0.5, 0.75], ["O", "8i", 0.1827, 0, 0.6705], ["O", "8i", 0.3183, 0, 0.078]], "relaxed_in": "r²SCAN", "starting_structure": "a guess, made by putting other elements into another crystal's structure, and relaxing or resizing it with learned potentials"}, "values": {"refractive_index_at_long_wavelengths": 1.95, "electronic_permittivity": 3.81, "refractive_index_at_589_nm": 1.99, "refractive_index_at_589_nm_by_polarisation": {"across c": 1.94, "along c": 2.08}, "birefringence_at_long_wavelengths": 0.141, "birefringence_at_589_nm": 0.152, "abbe_number": 32, "onset_of_direct_absorption_at_1_per_μm_eV": 3.46, "onset_above_band_gap_eV": 0.0, "onset_of_direct_absorption_at_10_per_μm_eV": 6.68, "direct_absorption_at_589_nm_per_μm": 0, "efficiency_of_an_ideal_solar_cell_0.5_μm_thick_by_direct_absorption_percent": 1.4}, "ground_state": {"method": "r²SCAN", "program": "dft", "energy_above_hull_meV_per_atom": 3, "magnetic_order": "ferrimagnetic"}, "notes_on_the_results": {"notes": ["Every transition is moved up by 2.75 eV, which makes the least direct gap 3.46 eV, as in HSE06. That is also its band gap.", "The transition across r²SCAN's least direct gap is forbidden or nearly so: its Kane energy 2|p|²/m is under 0.01 eV. No transition at that point up to 3.0 eV higher has a mean Kane energy of 1 eV.", "The polarisations' onsets lie close together: their spread, from where one reaches 1 per μm to where all do, is 0.02 eV.", "Up to 10 eV, the mean ε₂, smoothed by 0.1 eV, has peaks of 0.61 at 3.6 eV, 5.2 at 7.2 eV and 4.1 at 7.9 eV.", "The shift exceeds the gap that it corrects, so the strength of the absorption near the edge is uncertain. Where that absorption is strong, the index is uncertain too, even at long wavelengths. In a magnet one shift for all transitions is crude, and those within an ion's own shell, which colour many such crystals, are missing. Its magnetic order, with its orbitals, has less symmetry than the given structure, and so adds to any difference between polarisations. Domains, or warmth, would average that part out. r²SCAN misplaces the f levels of Eu and Gd, so the transitions from or to them are unreliable.", "The order of its spins splits polarisations that the given structure makes alike, so the spread of the onsets is unsure, and the birefringence may owe something to that order.", "The remaining notes are on the crystal's structure and ground state.", "Its Eu has a moment of about 6 μB, which marks it as trivalent, or nearly so. The real trivalent ion has no moment in its ground state, since its orbital moment, which is left out here, cancels its spin. r²SCAN also puts its one empty majority-spin 4f level at or just above the Fermi level, which closes any real gap or makes it far too narrow.", "Its opposed Eu and Gd moments are equal, as in an antiferromagnet, and it counts as ferrimagnetic only because the cell that was calculated lacks the symmetry that relates their sites in the structure that is given.", "In its magnetic order, a distortion shifts atoms by up to 0.02 Å, which is averaged out in the structure that is given."]}, "run_times": {"this_property": ["HSE06 single point with band energies (24 atoms, 30 k-points, bands at 7 k-points, spin-polarised): 2.9 min on 16 vCPUs (Intel Xeon).", "r²SCAN single point with independent-particle optics (24 atoms, 108 k-points, 249 bands, k·p interpolation between the k-points, spin-polarised): 4.4 min on 16 vCPUs (Intel Xeon).", "r²SCAN single point with independent-particle optics (24 atoms, 108 k-points, 1 k-point for the optics, 99 empty bands, spin-polarised): 17 min on 16 vCPUs (Intel Xeon).", "Together these used 6.6 vCPU-hours."]}}